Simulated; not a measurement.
{"formula": "Zn2Ge2AsP3", "space_group": "C2", "property": "point defect", "of": {"defect": "As on P's site", "site": ["P", "4c", 0.2501, 0.2594, 0.7441]}, "method": {"name": "r²SCAN supercell at one k-point, searched from several starting structures in PBEsol, corrected for its size, and set against HSE06's band edges", "program": "VASP 6.6.1, with our DFT code for the band edges and the permittivity, and pydefect 0.10.1 for the correction", "known_error": "This sort of defect wasn't checked systematically, but donors' levels deeper than 0.1 eV were 0.4 eV from measured ones on average, and anion vacancies' 0.6 eV; formation energies were 0.5 eV off for Schottky and Frenkel pairs, nearly all in halides, and a like calculation of neutral oxygen vacancies was 0.8 eV off."}, "notes": ["An electron that might trap itself beside it wasn't sought. Only the nearest neighbours are listed, so longer bonds may be left out.", "The remaining notes are on the crystal's structure and ground state.", "The gap in r²SCAN is typically 20 to 30% too narrow, by our tests."], "values": {"host_band_gap_eV": 1.8, "stable_charges": [0], "transition_levels": [], "formation_energy_with_fermi_level_at_valence_band_top_eV": {"0": 0.04}, "formation_energy_with_fermi_level_in_mid_gap_eV": 0.04, "growth_for_these_energies": {"favours_the_defect": "most", "chemical_potentials_from_elements_at_0_K_eV": {"As": 0.0, "P": -0.12}, "in_equilibrium_with": ["solid ZnGeAs₂ from the Materials Project", "solid ZnGeP₂ from the Materials Project"]}}, "structure": {"cell": {"a": 12.142, "b": 5.493, "c": 5.511, "beta": 116.76}, "sites": [["Zn", "4c", 0.1291, 0, 0.8699], ["Ge", "4c", 0.1263, 0.5134, 0.381], ["As", "2a", 0, 0.2564, 0], ["P", "2b", 0, 0.7553, 0.5], ["P", "4c", 0.2501, 0.2594, 0.7441]], "relaxed_in": "r²SCAN", "starting_structure": "a calculated one from the Open Quantum Materials Database"}, "ground_state": {"method": "r²SCAN", "program": "our DFT code", "energy_above_hull_meV_per_atom": 4, "magnetic_order": "none"}, "notes_on_the_results": {"notes": ["Charges from +2 to −2 were calculated, in a supercell of 48 atoms whose images lie 10.2 Å apart. There, at one mean-value k-point, away from Γ, VASP relaxed 14 defect structures with PBEsol, and then, with r²SCAN, the best at each charge that the defect held. A relaxation stops, often at its first step in the second functional, once it is predicted to gain under 4 meV more in the first or 8 meV in the second, and that gain is counted. One that runs out of steps may have up to 50 meV left. The size correction (after Kumagai and Oba) uses a static permittivity of 12.6 to 13.0 by axis. Of two sites it is on the one that is lowest at a charge of 0, by 0.04 eV in PBEsol. Its other charges were started only there, and on another site its levels may differ.", "Aligned by the mean electrostatic potential, HSE06's valence-band top lies 0.26 eV below r²SCAN's, and its conduction-band bottom 0.18 eV above r²SCAN's, whose gap is 1.36 eV with the supercell's settings. Unless it is said below, a deep level stays put while those edges move, so its depth changes by that edge's shift.", "The defect is neutral at every Fermi level, with no level in the gap.", "At a charge of 0, it has 2 Ge at 2.42 Å and 2 Zn at 2.44 Å, where P had 2 Ge at 2.34 Å and 2 Zn at 2.37 Å.", "These energies put the crystal 4 meV per atom above its competing phases of other formulas, which is within the functional's error, so it is taken as level with them, which narrows the chemical potentials' range or fixes them."]}, "run_times": {"this_property": ["Our DFT code, r²SCAN single point (8 atoms, 60 k-points): 5 s on 4 vCPUs (AMD EPYC 9R45).", "Our DFT code, HSE06 single point with band energies (8 atoms, 5×5×5 k-mesh, bands at 4 k-points): 97 s on 16 vCPUs (AMD EPYC).", "Our DFT code, r²SCAN single point with band energies (8 atoms, 128 k-points, bands at 4 k-points): 7 s on 4 vCPUs (AMD EPYC 9R45).", "Our DFT code, r²SCAN DFPT Γ-point phonons, permittivity and Born charges with their ground state (8 atoms, 96 k-points, 384-point k-mesh for the density and further k-points of its own for the field's response): 97 s on 16 vCPUs (AMD EPYC).", "pydefect, finite-size charge corrections, 11 runs: 2 to 4 s each on 4 vCPUs (AMD EPYC), summing to 26 s.", "Its runs, timed or not, include those on the perfect crystal, and any on an element, but not those behind its hull of competing phases."]}}